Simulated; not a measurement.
{"material": "amorphous La₁O₀.₉₁N₀.₃₉ on InGaAs₂", "family": "amorphous insulators on silicon, germanium and other cubic channels", "design": {"channel": "InGaAs2", "host": "La", "guest": null, "share": 0.4, "nitrogen": 0.3}, "what": "one periodic stack of amorphous La₁O₀.₉₁N₀.₃₉ and InGaAs₂(001), with two interfaces", "formula": "Ga24In24La55As40N25O57", "method": "A stack is periodic, with two abrupt interfaces on InGaAs₂(001), and has no native oxide, interlayer, hydrogen or fixed charge. Both of the channel's faces end in Ga and In. The insulator has just enough extra anions to take the electrons of the faces' cut bonds. The channel is an unstrained, ordered cell of eight atoms, and not a random alloy. The insulator was melted and quenched between the faces by the learned potential PET-MAD, with every mass set to 25 u, under restraints that keep the channel whole, its back bonds free of anions, the anions apart and the film unpolarised. Then r²SCAN relaxed it for up to about eight steps at one k-point, with the channel's inner planes held, and lined up the two sides by the potentials at their atoms. The insulator's edges are medians over 6 cells of the glass alone, which PET-MAD quenched and r²SCAN relaxed. They are from PBE0 with 1/ε∞ of exact exchange, in one snapshot of PET-MAD's zero-point and 300 K vibrations. The channel's edges are HSE06's at r²SCAN's lattice, with the valence edge raised as spin–orbit coupling raises r²SCAN's. The code is our DFT code, but for the channel's lattice and spin–orbit shift and the glass's ε∞, which are VASP's.", "check_against_measurements": {"summary": "This method failed its check, against internal photoemission from one group on 12 channels and photoemission from seven groups on silicon. Between channels, a change in the insulator's conduction edge over the channel's valence edge was 0.68 eV off (root mean square), where 0.5 was allowed and predicting no change gives 0.70. A change of insulator was 0.69 eV off for electrons, against 0.64, and 0.87 for holes, against 0.92. Without silica, both were about twice as far off as predicting no change. Against internal photoemission, the conduction edges of insulators other than silica lay 0.5 eV too low on silicon, on average, and 0.5 eV too high on germanium. Barriers for holes were 0.7 eV too high on average, and Al₂O₃'s and HfO₂'s on silicon 0.9 to 2.3 eV too high. Nine of the alloy channels weren't compared, SiGe among them. The channel's gap, which the barrier for electrons subtracts, is unchecked, as are the density, the permittivity and the bonds.", "properties": {}}, "caveats": ["The potential feels no long-range field, and it sets where the ions near the interface end up, and so the interface's dipole. Melting eight pairs again in r²SCAN moved their mean barriers by up to 0.7 eV, and the standard errors leave that out.", "A stack has a gap if r²SCAN gives it over 0.3 eV at its one k-point. The others are averaged in, and the mean is unsound if they are the majority.", "By our own rule, a cell is partly crystallised if its cations' strongest Bragg peak is over half a perfect crystal's. Glassy ones have 0.15 to 0.4 of it, and some lie between.", "The hybrid's gaps of these glasses can miss those of real films by about 2 eV either way. Silica's is 9.9 eV against a measured 8.9 (Afanas'ev and Stesmans, 2000)."], "this_stack": {"electron_barrier_ev": 1.67, "hole_barrier_ev": 0.607, "r2scan_gap_at_one_k_point_ev": 0.426}, "mean_of_all_stacks": {"electron_barrier_ev": 1.502, "hole_barrier_ev": 0.777, "percent_with_a_gap": 100.0}, "partly_crystallised": false, "strongest_bragg_peak_of_the_cations": 0.313, "mean_atom_of_the_channel_faces": {"bonds_to_insulator_anions": 1.875, "bonds_to_insulator_cations": 0.0, "bonds_along_the_face": 0.0, "share_with_under_four_bonds": 0.125}, "largest_force_left_ev_angstrom": 1.091, "quench_ps": 13.8, "structure_from_learned_potential": {"lattice_angstrom": [[11.782, 0.0, 0.0], [0.0, 11.782, 0.0], [0.0, 0.0, 35.303]], "sites_fractional": [["Ga", 0.0375, 0.0367, 0.4212], ["In", 0.2671, 0.257, 0.419], ["Ga", 0.0055, 0.5046, 0.4135], ["In", 0.2321, 0.7273, 0.408], ["Ga", 0.4685, 0.9519, 0.4232], ["In", 0.7824, 0.2892, 0.4204], ["Ga", 0.4865, 0.467, 0.4252], ["In", 0.6787, 0.666, 0.4174], ["As", 0.1207, 0.3713, 0.376], ["As", 0.3916, 0.1156, 0.3782], ["As", 0.1059, 0.8802, 0.3768], ["As", 0.3894, 0.6073, 0.3771], ["As", 0.6137, 0.3664, 0.3782], ["As", 0.8937, 0.1347, 0.3789], ["As", 0.6144, 0.8587, 0.383], ["As", 0.8731, 0.6274, 0.3786], ["Ga", 0.0033, 0.2512, 0.3333], ["In", 0.25, 0.001, 0.3348], ["Ga", 0.9926, 0.752, 0.3346], ["In", 0.2494, 0.4974, 0.3331], ["Ga", 0.4994, 0.243, 0.3347], ["In", 0.7524, 0.0016, 0.3363], ["Ga", 0.4956, 0.7445, 0.3346], ["In", 0.7465, 0.4959, 0.3341], ["As", 0.1151, 0.125, 0.292], ["As", 0.385, 0.375, 0.292], ["As", 0.1151, 0.625, 0.292], ["As", 0.385, 0.875, 0.292], ["As", 0.6151, 0.125, 0.292], ["As", 0.885, 0.375, 0.292], ["As", 0.6151, 0.625, 0.292], ["As", 0.885, 0.875, 0.292], ["Ga", 0.0, 0.0, 0.2503], ["In", 0.25, 0.25, 0.2503], ["Ga", 0.0, 0.5, 0.2503], ["In", 0.25, 0.75, 0.2503], ["Ga", 0.5, 0.0, 0.2503], ["In", 0.75, 0.25, 0.2503], ["Ga", 0.5, 0.5, 0.2503], ["In", 0.75, 0.75, 0.2503], ["As", 0.1151, 0.375, 0.2086], ["As", 0.385, 0.125, 0.2086], ["As", 0.1151, 0.875, 0.2086], ["As", 0.385, 0.625, 0.2086], ["As", 0.6151, 0.375, 0.2086], ["As", 0.885, 0.125, 0.2086], ["As", 0.6151, 0.875, 0.2086], ["As", 0.885, 0.625, 0.2086], ["Ga", 0.0, 0.25, 0.1669], ["In", 0.25, 0.0, 0.1669], ["Ga", 0.0, 0.75, 0.1669], ["In", 0.25, 0.5, 0.1669], ["Ga", 0.5, 0.25, 0.1669], ["In", 0.75, 0.0, 0.1669], ["Ga", 0.5, 0.75, 0.1669], ["In", 0.75, 0.5, 0.1669], ["As", 0.1151, 0.125, 0.1251], ["As", 0.385, 0.375, 0.1251], ["As", 0.1151, 0.625, 0.1251], ["As", 0.385, 0.875, 0.1251], ["As", 0.6151, 0.125, 0.1251], ["As", 0.885, 0.375, 0.1251], ["As", 0.6151, 0.625, 0.1251], ["As", 0.885, 0.875, 0.1251], ["Ga", 0.0024, 0.0007, 0.0824], ["In", 0.2568, 0.2429, 0.0827], ["Ga", 0.9988, 0.503, 0.0845], ["In", 0.2541, 0.7497, 0.0838], ["Ga", 0.4947, 0.0062, 0.0833], ["In", 0.7567, 0.2434, 0.0831], ["Ga", 0.5055, 0.4966, 0.0851], ["In", 0.7493, 0.7521, 0.0835], ["As", 0.1241, 0.3832, 0.0432], ["As", 0.3825, 0.1208, 0.0347], ["As", 0.1298, 0.8818, 0.0401], ["As", 0.4024, 0.6273, 0.0397], ["As", 0.6265, 0.3808, 0.0424], ["As", 0.8891, 0.1215, 0.0357], ["As", 0.6256, 0.896, 0.0428], ["As", 0.8903, 0.6349, 0.0398], ["Ga", 0.9997, 0.2702, 0.0024], ["In", 0.2718, 0.9637, 0.9866], ["Ga", 0.0281, 0.746, 0.0009], ["In", 0.2184, 0.5541, 0.0086], ["Ga", 0.5239, 0.2479, 0.0008], ["In", 0.7139, 0.0414, 0.9936], ["Ga", 0.5051, 0.7821, 0.0042], ["In", 0.7894, 0.4765, 0.0019], ["La", 0.7957, 0.3333, 0.9153], ["La", 0.4884, 0.5957, 0.5137], ["N", 0.6705, 0.4574, 0.8005], ["La", 0.3823, 0.6954, 0.698], ["O", 0.4469, 0.9103, 0.7541], ["O", 0.9056, 0.4144, 0.4448], ["La", 0.8184, 0.5151, 0.5061], ["La", 0.9341, 0.0908, 0.7549], ["O", 0.5578, 0.7932, 0.6839], ["O", 0.591, 0.7204, 0.9641], ["O", 0.7759, 0.7374, 0.7235], ["O", 0.0432, 0.7281, 0.8035], ["N", 0.1707, 0.8967, 0.5251], ["La", 0.0406, 0.9142, 0.8298], ["La", 0.4806, 0.7936, 0.9117], ["O", 0.0835, 0.2038, 0.9637], ["La", 0.759, 0.9959, 0.4594], ["La", 0.5618, 0.1184, 0.9071], ["N", 0.2364, 0.9565, 0.9224], ["O", 0.9106, 0.371, 0.9737], ["O", 0.9088, 0.1726, 0.8926], ["La", 0.9423, 0.618, 0.8483], ["La", 0.9932, 0.2404, 0.4799], ["O", 0.3015, 0.8726, 0.6792], ["N", 0.0948, 0.1053, 0.8042], ["O", 0.3805, 0.1984, 0.8939], ["N", 0.29, 0.1251, 0.7268], ["O", 0.8747, 0.9323, 0.7935], ["O", 0.519, 0.5646, 0.7176], ["La", 0.6071, 0.6023, 0.8424], ["O", 0.6221, 0.9137, 0.6023], ["N", 0.1176, 0.6429, 0.9706], ["La", 0.7246, 0.7734, 0.5736], ["N", 0.9144, 0.8464, 0.5973], ["La", 0.9624, 0.7473, 0.7382], ["O", 0.0277, 0.6832, 0.6778], ["La", 0.8878, 0.0156, 0.6368], ["O", 0.2796, 0.5967, 0.5335], ["O", 0.4108, 0.5683, 0.8184], ["N", 0.0892, 0.0484, 0.6319], ["La", 0.299, 0.7993, 0.5633], ["O", 0.0917, 0.2928, 0.7117], ["La", 0.2758, 0.3814, 0.5144], ["O", 0.767, 0.4245, 0.6964], ["La", 0.5229, 0.5203, 0.9576], ["N", 0.0712, 0.4142, 0.513], ["O", 0.5375, 0.5429, 0.6375], ["La", 0.4549, 0.404, 0.675], ["La", 0.0174, 0.3366, 0.5741], ["O", 0.9817, 0.1535, 0.5397], ["La", 0.2925, 0.0426, 0.8604], ["N", 0.4869, 0.0256, 0.4704], ["O", 0.4855, 0.7722, 0.5391], ["N", 0.928, 0.4389, 0.8816], ["La", 0.9699, 0.648, 0.6078], ["O", 0.4479, 0.4326, 0.5583], ["La", 0.9713, 0.0522, 0.9374], ["La", 0.645, 0.8818, 0.7354], ["La", 0.1892, 0.5745, 0.7887], ["La", 0.1086, 0.4889, 0.6903], ["O", 0.1835, 0.7118, 0.6066], ["O", 0.2817, 0.7211, 0.7552], ["La", 0.0046, 0.262, 0.8409], ["N", 0.5651, 0.1801, 0.5377], ["N", 0.371, 0.011, 0.5859], ["La", 0.2378, 0.9419, 0.7452], ["La", 0.1249, 0.853, 0.6527], ["N", 0.6184, 0.1682, 0.968], ["La", 0.8364, 0.4372, 0.7554], ["La", 0.4268, 0.23, 0.5867], ["La", 0.5465, 0.2194, 0.4742], ["O", 0.012, 0.5435, 0.753], ["N", 0.2274, 0.2665, 0.5641], ["La", 0.644, 0.4547, 0.5916], ["O", 0.6647, 0.5861, 0.5414], ["La", 0.7032, 0.9099, 0.8336], ["O", 0.058, 0.9159, 0.7191], ["La", 0.1931, 0.1844, 0.6693], ["La", 0.3458, 0.3855, 0.8579], ["La", 0.7876, 0.7765, 0.9361], ["La", 0.5364, 0.9728, 0.5395], ["La", 0.0686, 0.4705, 0.9268], ["O", 0.1787, 0.3868, 0.8257], ["N", 0.3898, 0.3638, 0.4537], ["O", 0.9523, 0.9835, 0.4625], ["N", 0.134, 0.9881, 0.9005], ["La", 0.4823, 0.1231, 0.7475], ["N", 0.8694, 0.262, 0.7898], ["O", 0.2907, 0.5462, 0.6675], ["O", 0.3191, 0.3115, 0.6415], ["N", 0.08, 0.469, 0.6214], ["La", 0.2796, 0.2356, 0.9502], ["O", 0.1049, 0.6151, 0.8816], ["La", 0.486, 0.9499, 0.6463], ["O", 0.6395, 0.0594, 0.7922], ["O", 0.5797, 0.0534, 0.6933], ["La", 0.4122, 0.7858, 0.802], ["N", 0.7533, 0.9527, 0.5223], ["O", 0.8179, 0.3793, 0.5529], ["O", 0.4337, 0.344, 0.9695], ["O", 0.1095, 0.6089, 0.4365], ["O", 0.475, 0.5927, 0.9005], ["O", 0.9289, 0.791, 0.8812], ["O", 0.8011, 0.1731, 0.6159], ["O", 0.971, 0.8373, 0.9605], ["La", 0.2645, 0.9869, 0.4745], ["O", 0.4014, 0.8502, 0.9719], ["La", 0.1025, 0.6148, 0.5026], ["La", 0.957, 0.8834, 0.5298], ["O", 0.488, 0.9542, 0.8722], ["La", 0.1674, 0.0729, 0.5703], ["O", 0.4095, 0.2782, 0.8021], ["N", 0.5959, 0.5568, 0.4544], ["O", 0.6513, 0.2574, 0.8765], ["O", 0.7635, 0.9677, 0.94], ["O", 0.7693, 0.6168, 0.617], ["N", 0.6142, 0.7705, 0.8035], ["La", 0.6832, 0.6181, 0.6783], ["La", 0.6804, 0.2504, 0.8122], ["La", 0.7663, 0.1689, 0.5487], ["O", 0.8324, 0.0837, 0.6988], ["La", 0.7062, 0.2281, 0.6766], ["O", 0.2521, 0.8951, 0.8202], ["N", 0.9296, 0.6686, 0.531], ["O", 0.6664, 0.7649, 0.8855], ["O", 0.2337, 0.3814, 0.913], ["N", 0.7626, 0.198, 0.473], ["N", 0.1462, 0.1363, 0.4479], ["La", 0.487, 0.4469, 0.7676], ["O", 0.5552, 0.2941, 0.7253], ["O", 0.7104, 0.4953, 0.9481], ["La", 0.2097, 0.2675, 0.767], ["La", 0.266, 0.5087, 0.6041], ["La", 0.1163, 0.7791, 0.9169], ["O", 0.3397, 0.8543, 0.4352], ["O", 0.2719, 0.4555, 0.7461], ["O", 0.572, 0.2992, 0.6318]]}, "structure_after_r2scan": {"lattice_angstrom": [[11.782, 0.0, 0.0], [0.0, 11.782, 0.0], [0.0, 0.0, 35.303]], "sites_fractional": [["Ga", 0.0313, 0.0441, 0.4202], ["In", 0.2624, 0.2568, 0.4181], ["Ga", 0.0029, 0.5057, 0.413], ["In", 0.2294, 0.7343, 0.4101], ["Ga", 0.4652, 0.9627, 0.4223], ["In", 0.777, 0.2956, 0.4199], ["Ga", 0.4772, 0.4673, 0.4234], ["In", 0.6726, 0.662, 0.4178], ["As", 0.1177, 0.3723, 0.3753], ["As", 0.3868, 0.1175, 0.3764], ["As", 0.0999, 0.881, 0.3773], ["As", 0.3844, 0.6143, 0.3775], ["As", 0.6083, 0.3678, 0.3771], ["As", 0.8896, 0.1406, 0.3774], ["As", 0.6093, 0.8567, 0.3826], ["As", 0.8705, 0.6309, 0.3788], ["Ga", 0.0026, 0.2521, 0.3328], ["In", 0.2466, 0.9979, 0.3352], ["Ga", 0.9913, 0.751, 0.3346], ["In", 0.2489, 0.4982, 0.3336], ["Ga", 0.4982, 0.2425, 0.334], ["In", 0.7504, 0.9992, 0.3376], ["Ga", 0.4945, 0.745, 0.3346], ["In", 0.7458, 0.4961, 0.3346], ["As", 0.1151, 0.125, 0.292], ["As", 0.385, 0.375, 0.292], ["As", 0.1151, 0.625, 0.292], ["As", 0.385, 0.875, 0.292], ["As", 0.6151, 0.125, 0.292], ["As", 0.885, 0.375, 0.292], ["As", 0.6151, 0.625, 0.292], ["As", 0.885, 0.875, 0.292], ["Ga", 0.0, 0.0, 0.2503], ["In", 0.25, 0.25, 0.2503], ["Ga", 0.0, 0.5, 0.2503], ["In", 0.25, 0.75, 0.2503], ["Ga", 0.5, 0.0, 0.2503], ["In", 0.75, 0.25, 0.2503], ["Ga", 0.5, 0.5, 0.2503], ["In", 0.75, 0.75, 0.2503], ["As", 0.1151, 0.375, 0.2086], ["As", 0.385, 0.125, 0.2086], ["As", 0.1151, 0.875, 0.2086], ["As", 0.385, 0.625, 0.2086], ["As", 0.6151, 0.375, 0.2086], ["As", 0.885, 0.125, 0.2086], ["As", 0.6151, 0.875, 0.2086], ["As", 0.885, 0.625, 0.2086], ["Ga", 0.0, 0.25, 0.1669], ["In", 0.25, 0.0, 0.1669], ["Ga", 0.0, 0.75, 0.1669], ["In", 0.25, 0.5, 0.1669], ["Ga", 0.5, 0.25, 0.1669], ["In", 0.75, 0.0, 0.1669], ["Ga", 0.5, 0.75, 0.1669], ["In", 0.75, 0.5, 0.1669], ["As", 0.1151, 0.125, 0.1251], ["As", 0.385, 0.375, 0.1251], ["As", 0.1151, 0.625, 0.1251], ["As", 0.385, 0.875, 0.1251], ["As", 0.6151, 0.125, 0.1251], ["As", 0.885, 0.375, 0.1251], ["As", 0.6151, 0.625, 0.1251], ["As", 0.885, 0.875, 0.1251], ["Ga", 0.0042, 0.9992, 0.0826], ["In", 0.2521, 0.2478, 0.0815], ["Ga", 0.9966, 0.5039, 0.0847], ["In", 0.2503, 0.7528, 0.0834], ["Ga", 0.4936, 0.0076, 0.0833], ["In", 0.7545, 0.246, 0.0838], ["Ga", 0.4997, 0.5036, 0.0846], ["In", 0.7467, 0.7531, 0.0835], ["As", 0.122, 0.3934, 0.0451], ["As", 0.3843, 0.1228, 0.0355], ["As", 0.1302, 0.8864, 0.0401], ["As", 0.3948, 0.6345, 0.0425], ["As", 0.6237, 0.3842, 0.0448], ["As", 0.8898, 0.1232, 0.0395], ["As", 0.6249, 0.8979, 0.0435], ["As", 0.8862, 0.634, 0.0414], ["Ga", 0.0003, 0.2725, 0.0065], ["In", 0.2709, 0.9706, 0.9842], ["Ga", 0.0237, 0.7468, 0.0034], ["In", 0.2313, 0.5404, 0.9992], ["Ga", 0.5326, 0.2474, 0.0024], ["In", 0.7223, 0.0414, 0.996], ["Ga", 0.5017, 0.782, 0.006], ["In", 0.7846, 0.4767, 0.0027], ["La", 0.7886, 0.326, 0.9193], ["La", 0.4794, 0.588, 0.5138], ["N", 0.6566, 0.447, 0.8019], ["La", 0.3768, 0.6959, 0.6982], ["O", 0.4396, 0.9098, 0.7535], ["O", 0.9008, 0.4165, 0.443], ["La", 0.8164, 0.5015, 0.5089], ["La", 0.917, 0.0855, 0.7589], ["O", 0.5506, 0.7955, 0.6815], ["O", 0.5883, 0.7221, 0.9661], ["O", 0.7679, 0.7496, 0.7202], ["O", 0.0389, 0.7282, 0.8043], ["N", 0.1566, 0.8913, 0.5209], ["La", 0.0384, 0.9117, 0.8325], ["La", 0.4799, 0.7939, 0.9126], ["O", 0.0816, 0.2015, 0.9682], ["La", 0.7418, 0.0063, 0.4595], ["La", 0.5471, 0.1235, 0.9137], ["N", 0.231, 0.9467, 0.9193], ["O", 0.9064, 0.368, 0.9772], ["O", 0.9123, 0.1708, 0.8959], ["La", 0.9378, 0.6148, 0.8506], ["La", 0.9787, 0.2308, 0.4819], ["O", 0.2954, 0.8714, 0.6775], ["N", 0.0819, 0.103, 0.8043], ["O", 0.371, 0.1992, 0.8965], ["N", 0.2761, 0.1235, 0.7272], ["O", 0.8708, 0.9258, 0.796], ["O", 0.511, 0.5631, 0.7183], ["La", 0.6012, 0.5947, 0.8448], ["O", 0.6055, 0.9116, 0.5993], ["N", 0.0968, 0.6403, 0.9727], ["La", 0.7105, 0.7662, 0.5741], ["N", 0.8969, 0.8452, 0.5962], ["La", 0.9518, 0.7468, 0.7391], ["O", 0.0151, 0.6822, 0.677], ["La", 0.8815, 0.0027, 0.6413], ["O", 0.2692, 0.5948, 0.5323], ["O", 0.4004, 0.5612, 0.8188], ["N", 0.0776, 0.0451, 0.6324], ["La", 0.2879, 0.7987, 0.5604], ["O", 0.0783, 0.292, 0.7105], ["La", 0.2565, 0.3828, 0.5119], ["O", 0.7516, 0.4198, 0.6981], ["La", 0.513, 0.5221, 0.9597], ["N", 0.047, 0.4201, 0.516], ["O", 0.5229, 0.542, 0.6372], ["La", 0.4389, 0.4021, 0.6742], ["La", 0.0097, 0.3315, 0.5761], ["O", 0.9637, 0.1452, 0.5403], ["La", 0.2957, 0.048, 0.8591], ["N", 0.5072, 0.0366, 0.4672], ["O", 0.4745, 0.7663, 0.5373], ["N", 0.9143, 0.4385, 0.8832], ["La", 0.9581, 0.6476, 0.6084], ["O", 0.4315, 0.4191, 0.5532], ["La", 0.9743, 0.0487, 0.94], ["La", 0.6438, 0.9006, 0.7307], ["La", 0.1789, 0.5738, 0.7881], ["La", 0.0981, 0.4883, 0.6902], ["O", 0.1714, 0.7124, 0.6045], ["O", 0.2721, 0.7207, 0.7544], ["La", 0.9971, 0.2634, 0.8436], ["N", 0.5604, 0.1745, 0.5403], ["N", 0.3529, 0.0011, 0.5818], ["La", 0.2267, 0.9396, 0.7462], ["La", 0.1194, 0.8489, 0.6533], ["N", 0.6363, 0.1743, 0.971], ["La", 0.825, 0.4317, 0.7567], ["La", 0.4124, 0.2309, 0.5847], ["La", 0.5446, 0.2347, 0.4798], ["O", 0.9996, 0.5436, 0.7524], ["N", 0.2159, 0.2514, 0.5565], ["La", 0.6383, 0.4517, 0.594], ["O", 0.6542, 0.5755, 0.542], ["La", 0.6887, 0.9076, 0.8345], ["O", 0.0497, 0.9099, 0.7185], ["La", 0.1806, 0.1812, 0.6696], ["La", 0.3309, 0.3852, 0.8572], ["La", 0.7857, 0.7787, 0.9387], ["La", 0.5289, 0.9693, 0.5373], ["La", 0.0583, 0.4702, 0.93], ["O", 0.1644, 0.3897, 0.8233], ["N", 0.3798, 0.367, 0.4514], ["O", 0.9418, 0.0041, 0.4614], ["N", 0.1366, 0.9805, 0.899], ["La", 0.4662, 0.1231, 0.7489], ["N", 0.8588, 0.2607, 0.792], ["O", 0.2781, 0.5509, 0.6671], ["O", 0.3037, 0.3097, 0.6392], ["N", 0.0718, 0.4707, 0.62], ["La", 0.2732, 0.2585, 0.9538], ["O", 0.0999, 0.611, 0.8833], ["La", 0.4714, 0.9489, 0.6443], ["O", 0.6364, 0.0558, 0.7879], ["O", 0.562, 0.0564, 0.6913], ["La", 0.4073, 0.7822, 0.8008], ["N", 0.741, 0.9523, 0.5204], ["O", 0.808, 0.3699, 0.5579], ["O", 0.4492, 0.334, 0.9673], ["O", 0.1074, 0.609, 0.4362], ["O", 0.472, 0.5949, 0.9016], ["O", 0.9252, 0.7825, 0.8848], ["O", 0.7903, 0.1593, 0.621], ["O", 0.9672, 0.8441, 0.964], ["La", 0.2576, 0.9963, 0.4775], ["O", 0.4017, 0.8538, 0.9728], ["La", 0.0883, 0.6183, 0.5031], ["La", 0.9398, 0.8831, 0.5293], ["O", 0.4913, 0.9603, 0.8733], ["La", 0.1531, 0.0636, 0.5701], ["O", 0.3915, 0.2669, 0.8027], ["N", 0.5874, 0.5528, 0.4535], ["O", 0.6474, 0.2458, 0.8797], ["O", 0.7704, 0.9703, 0.9429], ["O", 0.7575, 0.6121, 0.618], ["N", 0.6052, 0.7606, 0.8076], ["La", 0.6722, 0.618, 0.6801], ["La", 0.6711, 0.2451, 0.815], ["La", 0.7574, 0.1592, 0.5551], ["O", 0.809, 0.0671, 0.7028], ["La", 0.6899, 0.2202, 0.6777], ["O", 0.2519, 0.8986, 0.8201], ["N", 0.9127, 0.6694, 0.5291], ["O", 0.6635, 0.7685, 0.888], ["O", 0.2104, 0.3695, 0.9076], ["N", 0.7558, 0.2117, 0.4733], ["N", 0.142, 0.1393, 0.4468], ["La", 0.4763, 0.4432, 0.7678], ["O", 0.535, 0.292, 0.7247], ["O", 0.7025, 0.4917, 0.9502], ["La", 0.1919, 0.2654, 0.7667], ["La", 0.2542, 0.5159, 0.6036], ["La", 0.1091, 0.7709, 0.9203], ["O", 0.3344, 0.8698, 0.4352], ["O", 0.2601, 0.4526, 0.7449], ["O", 0.5589, 0.2972, 0.6317]]}, "definitions": "The barrier for holes is the channel's valence edge less the insulator's, and that for electrons is the insulator's conduction edge less the channel's. By our own rule, the glass's valence edge passes over one filled level for every 20 anions, which in oxides usually puts it 0.2 to 0.7 eV under the highest, and with nitrogen can put it further. Its conduction edge passes over up to as many empty levels that are spread over fewer than ten atoms.", "run_times": ["r²SCAN and HSE06 on the channel's crystal in our DFT code (8 atoms): 279 s on 16 vCPUs (AMD EPYC).", "melt, quench and vibrations of the glass with PET-MAD, 6 runs (92 atoms): 809 to 1,671 s each on 4 vCPUs (AMD EPYC, Intel Xeon).", "r²SCAN relaxation of the glass in our DFT code, 6 runs (92 atoms): 412 to 1,314 s each on 16 vCPUs (AMD EPYC).", "levels of the glass in our DFT code, once with HSE06 and twice with dielectric-dependent PBE0, 6 runs (92 atoms): 327 to 481 s each on 16 vCPUs (AMD EPYC).", "melt and quench of the insulator on the channel with PET-MAD, 10 runs (225 atoms): 472 to 1,448 s each on 16 vCPUs (AMD EPYC, Intel Xeon).", "r²SCAN relaxation of the stack in our DFT code, 10 runs (225 atoms): 410 to 876 s each on 16 vCPUs (AMD EPYC, Intel Xeon)."]}